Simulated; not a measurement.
{"formula": "SrMg(CO3)2", "space_group": "R-3", "property": "phonon spectrum", "method": {"name": "harmonic phonons by finite displacements in r²SCAN", "program": "The DFT code for the forces and phonopy 4.13 for the interpolation, with our own scripts for the force constants and sums", "known_error": "In our tests of r²SCAN on insulators without moments, the highest optical frequency at Γ, without any longitudinal shift, was typically 1.3% from the measured one (91 crystals) and the entropy at 298 K 1.2% (62), with nine in ten within about 6 and 4%, but one soft polar mode was 30% too low."}, "notes": ["The force constants are from frozen waves at 8 distinct wavevectors, on a superlattice that is at least 15 Å across.", "The LO–TO splitting is from Born charges and ε∞ found by perturbation theory with r²SCAN.", "The optical frequencies at Γ are without the shift of the longitudinal modes.", "The sums over the modes are given whether or not the crystal survives to each temperature, and leave out anharmonicity and thermal expansion.", "An instability between the calculated wavevectors could be missed, as could a weak one to a uniform strain.", "The Debye temperature is that of a Debye spectrum with the same mean frequency, and can lie far from the usual one, which rests on the sound waves.", "The dispersion's lines are in the reciprocal axes of the conventional cell, and run from Γ up to the wave that doubles the primitive cell. A point with * is interpolated, which is least sure for the lowest branches, and can make a real mode imaginary. At ζ = 0 the longitudinal modes have their shift for that direction.", "Wavevectors q are in the reciprocal axes of the conventional cell.", "The remaining notes are on the crystal's structure and ground state.", "The gap in r²SCAN is typically 20 to 30% too narrow, by our tests."], "caution": "Some of these results are doubtful; see the notes after them.", "structure": {"cell": {"a": 4.912, "c": 16.458}, "sites": [["Sr", "3a", 0, 0, 0], ["Mg", "3b", 0, 0, 0.5], ["C", "6c", 0, 0, 0.2397], ["O", "18f", 0.0469, 0.4406, 0.908]], "relaxed_in": "r²SCAN", "starting_structure": "a calculated one, made by putting other elements into a structure from the Materials Project or the Crystallography Open Database and relaxing it with the learned potential PET-OMat"}, "values": {"has_imaginary_modes": null, "highest_frequency_cm-1": 1579, "optical_frequencies_at_gamma_cm-1": [90, 112, 112, 154, 154, 180, 225, 225, 256, 292, 292, 331, 353, 353, 368, 716, 716, 717, 717, 865, 872, 1111, 1111, 1437, 1437, 1453, 1453], "highest_longitudinal_frequency_at_gamma_cm-1": 1579, "frequencies_at_zone_boundary_cm-1": {"q = (0, 1/2, 1)": [15, 89, 111, 112, 125, 161, 163, 198, 204, 224, 270, 271, 292, 293, 327, 351, 357, 390, 705, 709, 718, 720, 868, 870, 1106, 1109, 1432, 1464, 1485, 1555], "q = (1/2, 0, 1/2)": [55, 61, 102, 115, 138, 179, 182, 186, 213, 213, 271, 272, 277, 278, 324, 352, 362, 378, 704, 711, 714, 723, 868, 870, 1106, 1108, 1444, 1468, 1502, 1545], "q = (0, 0, 3/2)": [72, 72, 89, 89, 126, 138, 138, 141, 163, 232, 252, 252, 269, 269, 345, 360, 360, 434, 715, 715, 718, 718, 876, 880, 1111, 1112, 1430, 1430, 1460, 1460]}, "dispersion_cm-1": {"(ζ, 0, 0)": {"ζ = 0": [0, 0, 0, 90, 112, 138, 154, 154, 180, 225, 237, 256, 292, 292, 331, 353, 368, 438, 716, 716, 717, 719, 865, 872, 1111, 1111, 1437, 1453, 1453, 1579], "ζ = 3/4": [51, 82, 89, 99, 118, 153, 164, 176, 192, 220, 253, 260, 284, 290, 324, 355, 380, 391, 711, 714, 716, 720, 871, 872, 1109, 1110, 1439, 1461, 1475, 1512], "ζ = 3/2": [15, 89, 111, 112, 125, 161, 163, 198, 204, 224, 270, 271, 292, 293, 327, 351, 357, 390, 705, 709, 718, 720, 868, 870, 1106, 1109, 1432, 1464, 1485, 1555]}, "(ζ, ζ, 0)": {"ζ = 0": [0, 0, 0, 90, 112, 138, 154, 154, 180, 225, 237, 256, 292, 292, 331, 353, 368, 438, 716, 716, 717, 719, 865, 872, 1111, 1111, 1437, 1453, 1453, 1579], "ζ = 1/3*": [74, 90, 106, 119, 134, 158, 184, 212, 213, 234, 254, 256, 289, 300, 323, 354, 359, 362, 705, 712, 715, 717, 869, 869, 1106, 1107, 1452, 1468, 1492, 1549], "ζ = 1/2": [15, 89, 111, 112, 125, 161, 163, 198, 204, 224, 270, 271, 292, 293, 327, 351, 357, 390, 705, 709, 718, 720, 868, 870, 1106, 1109, 1432, 1464, 1485, 1555]}, "(0, 0, ζ)": {"ζ = 0": [0, 0, 0, 112, 112, 140, 154, 154, 180, 225, 225, 267, 292, 292, 331, 353, 353, 439, 716, 716, 717, 717, 872, 884, 1111, 1112, 1437, 1437, 1453, 1453], "ζ = 3/4*": [42, 42, 80, 101, 101, 139, 147, 147, 177, 237, 237, 249, 282, 282, 339, 358, 358, 437, 715, 715, 718, 718, 874, 882, 1111, 1112, 1433, 1433, 1457, 1457], "ζ = 3/2": [72, 72, 89, 89, 126, 138, 138, 141, 163, 232, 252, 252, 269, 269, 345, 360, 360, 434, 715, 715, 718, 718, 876, 880, 1111, 1112, 1430, 1430, 1460, 1460]}}, "density_of_states": {"bin_width_cm-1": 100, "percent_of_modes": [9, 18, 19, 13, 1, 0, 0, 13, 7, 0, 0, 7, 0, 0, 10, 3]}, "mean_frequency_cm-1": 556, "mean_frequency_by_element_cm-1": {"Sr": 121, "Mg": 320, "C": 1021, "O": 512}, "debye_temperature_of_the_mean_frequency_K": 1066, "widest_gap_cm-1": 315, "branch_groups": [{"branches": 14, "range_cm-1": [0, 306], "kinetic_energy_percent": {"O": 64, "Sr": 21}}, {"branches": 4, "range_cm-1": [322, 439], "kinetic_energy_percent": {"Mg": 48, "O": 45}}, {"branches": 4, "range_cm-1": [704, 723], "kinetic_energy_percent": {"O": 92}}, {"branches": 2, "range_cm-1": [865, 884], "kinetic_energy_percent": {"C": 77, "O": 23}}, {"branches": 2, "range_cm-1": [1106, 1112], "kinetic_energy_percent": {"O": 100}}, {"branches": 4, "range_cm-1": [1427, 1579], "kinetic_energy_percent": {"C": 72, "O": 27}}], "zero_point_energy_meV_per_atom": 103.3, "vibrational_free_energy_meV_per_atom": {"50 K": 103, "100 K": 101, "200 K": 92, "298 K": 77, "600 K": 0, "1000 K": -150}, "vibrational_entropy_J_per_K_mol_atoms": {"50 K": 1.5, "100 K": 5.1, "200 K": 12.1, "298 K": 17.7, "600 K": 30.4, "1000 K": 41.6}, "isochoric_heat_capacity_J_per_K_mol_atoms": {"50 K": 3.1, "100 K": 7.5, "200 K": 12.7, "298 K": 15.6, "600 K": 20.6, "1000 K": 23.0}, "isochoric_specific_heat_at_298_K_J_per_g_K": 0.673, "mean_on_site_force_constant_N_per_m": {"Sr": 103, "Mg": 163, "C": 915, "O": 402}, "rms_displacement_along_one_axis_at_298_K_Å": null, "rms_displacement_along_one_axis_at_0_K_Å": null, "rms_displacement_by_axis_at_298_K_Å": null}, "ground_state": {"method": "r²SCAN", "program": "dft", "energy_above_hull_meV_per_atom": 10, "magnetic_order": "none"}, "notes_on_the_results": {"notes": ["The zone's boundary is listed only where a wave doubles the cell. The softest mode there has 48% of its kinetic energy on Sr and 42% on O, and moves the atoms mostly perpendicular to c. O moves furthest.", "A mode at Γ or on the zone's boundary is too soft, beside the calculation's noise, to be sure of its frequency or that it's real, so the displacements are unsettled and may be far off, and the sums at 50 to 200 K are less sure than the rest."]}, "run_times": {"this_property": ["r²SCAN single point, 51 runs: from 7 s (10 atoms, 128 k-points) to 23 s (20 atoms, 64 k-points) on 4 vCPUs (AMD EPYC), summing to 15 min.", "r²SCAN single point, 60 runs (40 atoms, 32 k-points): 14 to 26 s each on 16 vCPUs (AMD EPYC), summing to 18 min.", "r²SCAN DFPT permittivity and Born charges with their ground state (10 atoms, 81 k-points, further k-points of its own for the field's response): 6 s on 16 vCPUs (AMD EPYC).", "phonopy, phonon spectrum and thermal properties from given force constants (10 atoms): 6 s on 4 vCPUs (AMD EPYC).", "phonopy, phonon density of states from given force constants (10 atoms): 3 s on 4 vCPUs (AMD EPYC).", "phonopy, phonon dispersion from given force constants (10 atoms): 1 s on 4 vCPUs (AMD EPYC).", "Together these used 5.9 vCPU-hours."]}}